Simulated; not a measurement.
{"formula": "Tl4PbSe3", "space_group": "I4/mcm", "property": "lattice thermal conductivity", "of": {"temperature_K": 300}, "method": {"name": "harmonic phonons by finite displacements in r²SCAN+rVV10", "program": "Our DFT code for the forces and phonopy 4.13 for the interpolation, with our own scripts for the force constants and sums", "known_error": "In our tests of r²SCAN, 11 of 136 crystals with a measured structure had an imaginary mode, and in 7 crystals whose lowest mode was at 20i to 73i cm⁻¹, VASP's lay within 9 cm⁻¹ of it."}, "notes": ["The electrons are smeared by 0.15 eV, which weakens any anomaly that comes from the Fermi surface.", "In a metal an imaginary mode can depend on the functional: in our test on a compound without moments, one of about 70i cm⁻¹ in r²SCAN was a real 75 in PBEsol.", "The k-points can move a metal's low modes far: in our tests a denser mesh raised one by half in one metal, and made a large imaginary one real in another.", "Wavevectors q are in the reciprocal axes of the conventional cell.", "The vibrations are calculated without spin–orbit coupling, which can shift them with such heavy atoms.", "The remaining notes are on the crystal's structure and ground state.", "A real form can lie above another if it is made at high pressure or temperature. DFT can also misrank two forms, as r²SCAN puts rutile above anatase, and hcp Co above bcc.", "Without spin–orbit coupling, the gap in r²SCAN+rVV10 of a compound of Pb, Bi or Po can be far wider than the real one, as it is in PbTe and Bi₂Te₃."], "caution": "Some of these results are doubtful; see the notes after them.", "structure": {"cell": {"a": 8.469, "c": 12.605}, "sites": [["Tl", "16l", 0.1483, 0.6483, 0.1572], ["Pb", "4c", 0, 0, 0], ["Se", "4a", 0, 0, 0.25], ["Se", "8h", 0.3349, 0.8349, 0]], "relaxed_in": "r²SCAN+rVV10", "starting_structure": "a calculated one from the Materials Project"}, "values": {"conductivity_W_per_m_K": null}, "ground_state": {"method": "r²SCAN+rVV10", "program": "our DFT code", "energy_above_hull_meV_per_atom": 8, "magnetic_order": "none"}, "notes_on_the_results": {"notes": ["No conductivity was calculated, since the Boltzmann equation needs every phonon to be real.", "The imaginary modes weren't calculated again with more k-points, although too few can make one where the bands are steep.", "There are imaginary modes at 3 of the 4 wavevectors that were calculated. The lowest calculated mode is 71i cm⁻¹ at the zone-boundary point q = (0, 0, 1). It has 75% of its kinetic energy on Se and 25% on Pb, and moves the atoms mostly along c. Se moves furthest. So the crystal, as calculated, would distort at 0 K, unless zero-point motion prevents it. Heat can make such a structure stable, which harmonic phonons can't show.", "The remaining notes are on the crystal's structure and ground state.", "The crystal lies 8 meV per atom above another structure of this formula, one from the Materials Project in space group P4/ncc."]}, "run_times": {"this_property": ["Our DFT code, r²SCAN+rVV10 single point (16 atoms, 128 k-points): 46 s on 4 vCPUs (Intel Xeon).", "Our DFT code, r²SCAN+rVV10 single point, 35 runs: from 32 s (16 atoms, 128 k-points) to 2.7 min (32 atoms, 64 k-points) on 16 vCPUs, summing to 48 min.", "phonopy, phonon spectrum and thermal properties from given force constants (16 atoms): 3 s on 4 vCPUs (Intel Xeon).", "phonopy, phonon density of states from given force constants (16 atoms): 3 s on 4 vCPUs (Intel Xeon).", "Together these used 13 vCPU-hours."]}}